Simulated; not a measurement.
{"formula": "Pb2HgI4", "space_group": "R-3m", "property": "effective masses", "method": {"name": "r²SCAN+rVV10 without spin–orbit coupling or phonons, as the bare bands' conductivity masses, averaged over each edge's carriers at 300 K", "program": "The DFT code and BoltzTraP2 26.3.1", "known_error": "Without spin–orbit coupling, masses in compounds of Tl, Pb, Bi, Po or At can be far off, and in our tests on two lead chalcogenides were about four times the measured ones or more."}, "notes": ["A carrier's mass is the harmonic mean over directions.", "The distance to the next band is the least at one k-point, among the states within 0.1 eV of the edge.", "A density-of-states mass gives the effective density of states at 300 K, and can lie under the conductivity mass where a band isn't parabolic.", "Spin–orbit coupling on its heavy atoms can change the masses markedly.", "Coordinates of k are in the reciprocal axes of the conventional cell.", "The remaining notes are on the crystal's structure and ground state.", "Without spin–orbit coupling, the gap in r²SCAN+rVV10 of a halide of Tl or Pb is typically about 10% too narrow.", "With spin–orbit coupling a gap in r²SCAN+rVV10 is usually too narrow, so it needn't be nearer the real one than the gap without."], "structure": {"cell": {"a": 4.531, "c": 49.687}, "sites": [["Pb", "6c", 0, 0, 0.4286], ["Hg", "3a", 0, 0, 0], ["I", "6c", 0, 0, 0.1335], ["I", "6c", 0, 0, 0.2763]], "relaxed_in": "r²SCAN+rVV10", "starting_structure": "a calculated one from the Alexandria database"}, "values": {"electron_mass_mₑ": 0.36, "electron_masses_by_direction_mₑ": {"in the ab plane": 0.27, "along c": 1.1}, "electron_density_of_states_mass_mₑ": 0.39, "effective_density_of_conduction_states_at_300_K_per_cm3": 6.2e+18, "conduction_bottom_at": "zone-boundary point k = (0, 0, 1.5)", "distance_to_the_next_conduction_band_eV": 0.06, "hole_mass_mₑ": 1.1, "hole_masses_by_direction_mₑ": {"in the ab plane": 0.95, "along c": 1.5}, "hole_density_of_states_mass_mₑ": 0.91, "effective_density_of_valence_states_at_300_K_per_cm3": 2.2e+19, "valence_top_at": "zone-boundary point k = (0, 0, 1.5)", "distance_to_the_next_valence_band_eV": 0.51}, "ground_state": {"method": "r²SCAN+rVV10", "program": "dft", "energy_above_hull_meV_per_atom": 57, "magnetic_order": "none"}, "run_times": {"this_property": ["r²SCAN+rVV10 single point with band energies (7 atoms, 49 k-points, bands at 24 k-points): 18 s on 4 vCPUs (Intel Xeon).", "r²SCAN+rVV10 single point with band energies, 5 runs (7 atoms, 49 k-points): from 11 s (bands at 78 k-points) to 24 s (bands at 320 k-points) on 16 vCPUs (Intel Xeon), summing to 80 s.", "BoltzTraP2, band interpolation and Boltzmann transport (7 atoms, 3 bands, 306 irreducible k-points): 6 s on 4 vCPUs (AMD EPYC).", "Together these used 23 vCPU-minutes."]}}